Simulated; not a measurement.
{"material": "amorphous SiO₂/largely crystalline HfO₂ with an oxide layer of 75% Sr and 25% Ca", "family": "dipole layers between amorphous silica and largely crystalline hafnia", "design": {"dopant": "Sr", "codopant": "Ca", "share": 25}, "added_cations_1e14_per_cm2": {"Ca": 1.81, "Sr": 5.44}, "method": "Learned potentials made this structure. NEP89 quenched the two films, and PET-MAD relaxed them, and then, with every mass set to 25 u, melted the middle of the stack at 5000 K, held it at 3200 K for 4.5 ps, cooled it to 1400 K in 9 ps and then to 100 K, and relaxed it. r²SCAN at 500 eV (PAW, Γ point, dipole correction) then relaxed it for up to 12 steps, towards 0.12 eV/Å. Atoms tagged 0 stayed where the potentials put them, and those tagged 2 moved as one body. The undoped stacks' and crystalline oxides' values were calculated beforehand in the DFT code, with the same PAW files. A threshold shift is the vacuum step of a blank, which is the same stack with a layer of HfO₂, less this stack's.", "check_against_measurements": "This method missed its check: for six elements, differences between mean shifts were 0.32 V off, where 0.25 was allowed and predicting no change gives 0.44. That supports a large change's direction, and not its size. The other quantities are unchecked. No measured shift was compared for Ca. Measured with Sr alone, in other stacks: the most negative of five caps of unknown dose (Kirsch et al., Applied Physics Letters, 2008), whose shifts were 0.25 to 0.6 V in size (Sivasubramani et al., VLSI Symposium 2007).", "limits": "There is no silicon channel, gate metal or fixed charge, and the layer was put at the interface by hand. The potentials have no explicit long-range electrostatics. PET-MAD's energies favour large dipoles more than r²SCAN's do, so it probably exaggerates differences between layers. The slab's free faces can set its gap. The melt's height is fixed by an assumed volume for each oxide, which the added thickness mostly repeats.", "note": "This is one small glass. Its step scatters from glass to glass by 0.6 to 1.2 V, depending on the layer, so only the mean of many is a prediction. A state's shares are as the DFT code divides it among the atoms, and another division would give other shares.", "zero_of_the_shifts": "The blank only adds HfO₂ to HfO₂, which should shift nothing, yet its vacuum step lies 0.26 ± 0.05 V from that of the stack with no layer, for an unknown cause. So the zero of these shifts is unsure by about that much, and those from the blank were mostly more negative than the measured ones.", "threshold_shift_of_all_cells_V": {"mean": -1.085, "standard_error": 0.088, "cells": 127, "mean_from_the_stack_with_no_layer": -0.816}, "r2SCAN": {"vacuum_step_hafnia_less_silica_eV": 0.85, "slab_gap_eV": 2.93, "highest_filled_state_shares": {"Si": 0.0, "O": 0.93, "Hf": 0.02, "Sr": 0.04, "Ca": 0.01}, "lowest_empty_state_shares": {"Si": 0.27, "O": 0.7, "Hf": 0.0, "Sr": 0.03, "Ca": 0.01}, "threshold_shift_V": -2.451, "largest_force_left_eV_per_angstrom": 0.225, "dopants": {"Ca": {"effective_coordination_number": 5.12, "oxygen_bond_angstrom": 2.369, "share_of_its_oxygens_on_Si": 0.3, "share_of_its_oxygens_on_Hf": 0.7}, "Sr": {"effective_coordination_number": 4.65, "oxygen_bond_angstrom": 2.488, "share_of_its_oxygens_on_Si": 0.48, "share_of_its_oxygens_on_Hf": 0.52}}, "Si_O_Si_bridges": 45, "oxygens_on_one_Si": 6, "O_O_bonds": 0}, "structure_from_the_learned_potentials": {"cell_angstrom": [10.5, 10.5, 29.0], "elements": "Si Si Si Si O Si O O O O O O O O Si O Si O O O O Si Si O Si O Si Si O Si O Si O O Si O O Si Si O Si O O O Si O Si O O O O O O O O Si O O O Si O O O O O O Si O O O Si O O O O Hf Hf Hf O O Hf O Hf O Hf O O Hf O O Hf Hf O O Hf Hf O O Hf Hf O O O O Hf O O Hf O Hf O O Hf O O O O O O O Hf O O O O Hf Hf O O O O O Hf Hf O O O O O O O O Hf Hf O O O Sr Ca O O O Sr Sr O O Ca Sr Sr Sr", "tags": "1011010101001010100110011001000000101001000111001101111100101101010111101222222221111221111221211111112211122121212122121112112122111222121222221111111111111111", "positions_angstrom": [[6.792, 1.533, 12.886], [0.029, 0.477, 6.311], [4.62, 1.131, 10.889], [1.587, 1.042, 10.047], [0.359, 4.674, 5.672], [8.11, 3.938, 11.603], [9.82, 3.483, 7.694], [8.046, 0.823, 12.121], [0.684, 6.24, 7.882], [7.013, 8.91, 11.969], [0.181, 1.954, 5.66], [3.672, 9.9, 7.963], [10.296, 7.32, 10.288], [10.15, 7.222, 5.683], [4.636, 3.85, 9.602], [7.643, 7.976, 5.761], [10.401, 6.015, 9.29], [6.54, 6.491, 7.559], [8.519, 3.264, 5.391], [5.214, 10.448, 9.956], [1.476, 8.568, 12.177], [5.299, 6.483, 8.571], [2.772, 0.63, 7.362], [4.078, 4.774, 13.193], [8.242, 9.825, 11.563], [7.267, 3.893, 7.613], [9.726, 9.904, 8.832], [3.094, 4.908, 11.967], [4.418, 3.445, 8.063], [9.18, 8.419, 6.188], [9.658, 9.838, 5.512], [4.358, 3.107, 6.492], [4.987, 6.878, 5.48], [2.139, 1.494, 8.59], [0.502, 3.697, 11.375], [1.559, 10.446, 6.52], [6.713, 1.311, 14.446], [0.732, 6.16, 6.252], [6.57, 6.749, 5.971], [5.352, 7.979, 9.179], [3.713, 6.039, 6.143], [9.44, 8.628, 7.807], [3.912, 6.239, 7.747], [5.226, 2.517, 10.288], [4.323, 9.268, 9.326], [2.859, 6.463, 11.561], [8.556, 4.02, 8.568], [9.779, 0.637, 7.756], [7.021, 3.089, 12.508], [10.235, 6.691, 12.933], [2.232, 6.563, 5.75], [0.742, 2.21, 10.754], [5.526, 5.276, 9.629], [9.584, 9.132, 12.165], [8.201, 3.397, 10.022], [0.052, 7.82, 11.906], [7.074, 5.351, 5.32], [8.817, 5.601, 8.891], [9.607, 3.62, 12.182], [9.993, 3.36, 6.083], [0.458, 4.755, 10.122], [2.985, 0.936, 10.948], [3.708, 4.437, 5.795], [0.609, 10.226, 9.736], [3.584, 1.677, 6.403], [1.661, 4.195, 12.395], [7.146, 3.866, 5.989], [3.36, 4.196, 10.504], [3.23, 8.707, 10.341], [8.506, 9.818, 9.909], [2.983, 8.055, 11.828], [5.812, 2.971, 5.758], [5.597, 2.964, 18.498], [0.716, 6.619, 23.627], [7.719, 6.619, 23.62], [4.219, 0.0, 22.149], [5.968, 2.665, 23.25], [7.718, 0.002, 22.151], [5.968, 4.135, 21.857], [9.471, 6.664, 21.664], [9.468, 2.664, 23.256], [6.014, 5.546, 17.959], [4.271, 9.505, 17.979], [4.365, 3.975, 16.126], [0.961, 8.852, 17.335], [5.97, 6.663, 21.664], [9.469, 4.136, 21.866], [4.227, 4.406, 18.062], [7.629, 8.981, 15.746], [4.232, 5.503, 19.945], [7.74, 9.168, 17.672], [7.719, 5.25, 22.147], [7.714, 3.812, 23.677], [0.775, 5.431, 20.003], [0.719, 5.252, 22.152], [7.575, 4.209, 18.215], [0.335, 2.352, 18.767], [1.353, 7.638, 15.727], [0.893, 4.208, 18.213], [2.253, 1.298, 19.451], [4.225, 0.497, 19.816], [7.505, 3.446, 16.394], [2.465, 1.416, 21.667], [2.467, 9.388, 21.866], [9.42, 1.128, 19.546], [0.662, 0.192, 20.112], [6.166, 0.281, 17.908], [0.716, 0.002, 22.152], [5.97, 1.412, 21.667], [5.994, 6.951, 19.502], [2.465, 6.666, 21.669], [0.76, 3.799, 16.311], [4.218, 5.251, 22.148], [4.271, 8.102, 19.821], [4.22, 6.617, 23.622], [0.783, 7.907, 19.327], [9.468, 9.387, 21.861], [4.219, 3.81, 23.675], [7.686, 0.109, 20.099], [5.969, 9.384, 21.86], [6.166, 1.383, 19.572], [9.108, 0.217, 17.823], [7.665, 5.472, 20.025], [0.718, 1.37, 23.627], [2.304, 0.032, 17.979], [9.532, 6.777, 19.396], [2.468, 2.664, 23.252], [9.45, 5.132, 18.115], [7.717, 9.061, 23.677], [0.715, 9.062, 23.678], [7.829, 7.931, 19.434], [2.476, 5.542, 17.864], [2.592, 6.939, 19.485], [2.467, 7.915, 23.254], [4.219, 9.059, 23.676], [0.719, 3.812, 23.68], [2.766, 3.102, 18.743], [7.719, 1.37, 23.626], [7.962, 2.577, 19.358], [4.218, 1.368, 23.621], [2.468, 4.137, 21.863], [9.468, 1.415, 21.67], [5.969, 7.913, 23.25], [9.467, 7.914, 23.25], [9.529, 7.957, 17.509], [5.313, 1.009, 12.348], [5.866, 8.219, 17.842], [2.235, 5.306, 15.215], [5.599, 1.83, 16.341], [7.613, 5.404, 11.86], [2.851, 8.087, 17.764], [0.536, 10.124, 15.777], [9.868, 1.762, 16.076], [5.846, 9.352, 14.248], [4.253, 10.051, 16.009], [3.876, 8.507, 13.055], [2.413, 9.403, 14.693], [6.128, 4.502, 14.485], [9.587, 7.951, 14.925], [7.522, 7.164, 10.467]]}, "structure_after_r2SCAN": {"cell_angstrom": [10.5, 10.5, 29.0], "elements": "Si Si Si Si O Si O O O O O O O O Si O Si O O O O Si Si O Si O Si Si O Si O Si O O Si O O Si Si O Si O O O Si O Si O O O O O O O O Si O O O Si O O O O O O Si O O O Si O O O O Hf Hf Hf O O Hf O Hf O Hf O O Hf O O Hf Hf O O Hf Hf O O Hf Hf O O O O Hf O O Hf O Hf O O Hf O O O O O O O Hf O O O O Hf Hf O O O O O Hf Hf O O O O O O O O Hf Hf O O O Sr Ca O O O Sr Sr O O Ca Sr Sr Sr", "tags": "1011010101001010100110011001000000101001000111001101111100101101010111101222222221111221111221211111112211122121212122121112112122111222121222221111111111111111", "positions_angstrom": [[6.803, 1.336, 12.886], [0.029, 0.477, 6.311], [4.585, 1.131, 10.929], [1.563, 1.069, 10.047], [0.359, 4.674, 5.672], [7.995, 3.818, 11.697], [9.82, 3.483, 7.694], [7.944, 0.832, 11.844], [0.684, 6.24, 7.882], [6.997, 8.866, 11.867], [0.181, 1.954, 5.66], [3.672, 9.9, 7.963], [10.348, 7.456, 10.064], [10.15, 7.222, 5.683], [4.643, 3.816, 9.609], [7.643, 7.976, 5.761], [10.388, 6.041, 9.26], [6.54, 6.491, 7.559], [8.519, 3.264, 5.391], [5.151, 10.414, 10.019], [1.393, 8.379, 12.137], [5.299, 6.483, 8.571], [2.772, 0.63, 7.362], [4.0, 4.855, 13.119], [8.179, 9.814, 11.404], [7.267, 3.893, 7.613], [9.726, 9.904, 8.832], [3.039, 4.888, 11.878], [4.418, 3.445, 8.063], [9.18, 8.419, 6.188], [9.658, 9.838, 5.512], [4.358, 3.107, 6.492], [4.987, 6.878, 5.48], [2.139, 1.494, 8.59], [0.427, 3.717, 11.347], [1.559, 10.446, 6.52], [6.93, 0.681, 14.318], [0.732, 6.16, 6.252], [6.57, 6.749, 5.971], [5.326, 7.969, 9.201], [3.713, 6.039, 6.143], [9.44, 8.628, 7.807], [3.912, 6.239, 7.747], [5.254, 2.482, 10.289], [4.292, 9.25, 9.327], [2.772, 6.368, 11.254], [8.556, 4.02, 8.568], [9.779, 0.637, 7.756], [7.043, 2.924, 12.717], [9.808, 6.63, 12.428], [2.232, 6.563, 5.75], [0.694, 2.242, 10.711], [5.502, 5.261, 9.626], [9.581, 9.234, 11.983], [8.148, 3.424, 10.04], [-0.077, 7.862, 11.692], [7.074, 5.351, 5.32], [8.817, 5.601, 8.891], [9.551, 3.616, 12.172], [9.993, 3.36, 6.083], [0.415, 4.785, 10.11], [2.945, 0.96, 10.961], [3.708, 4.437, 5.795], [0.586, 10.252, 9.745], [3.584, 1.677, 6.403], [1.596, 4.207, 12.358], [7.146, 3.866, 5.989], [3.329, 4.067, 10.478], [3.088, 8.698, 10.214], [8.426, 9.824, 9.773], [2.883, 7.928, 11.642], [5.812, 2.971, 5.758], [5.346, 2.324, 18.169], [0.438, 5.902, 23.249], [7.441, 5.901, 23.242], [3.94, -0.718, 21.772], [5.69, 1.947, 22.872], [7.44, -0.716, 21.773], [5.69, 3.418, 21.479], [9.192, 5.946, 21.286], [9.189, 1.946, 22.879], [5.732, 4.915, 17.551], [4.004, 8.917, 17.656], [4.104, 3.37, 15.804], [0.705, 8.218, 17.044], [5.691, 5.945, 21.286], [9.191, 3.418, 21.488], [3.939, 3.731, 17.757], [7.271, 8.004, 15.504], [3.975, 4.817, 19.574], [7.461, 8.471, 17.402], [7.441, 4.532, 21.769], [7.436, 3.094, 23.299], [0.491, 4.74, 19.627], [0.44, 4.534, 21.775], [7.302, 3.561, 17.934], [0.067, 1.667, 18.411], [1.112, 7.035, 15.417], [0.62, 3.525, 17.856], [1.954, 0.631, 19.095], [3.956, -0.172, 19.393], [7.212, 2.916, 16.063], [2.187, 0.698, 21.29], [2.189, 8.67, 21.488], [9.15, 0.431, 19.172], [0.382, -0.517, 19.718], [5.948, -0.342, 17.508], [0.438, -0.716, 21.775], [5.692, 0.695, 21.289], [5.692, 6.281, 19.161], [2.186, 5.949, 21.291], [0.488, 3.155, 15.953], [3.94, 4.533, 21.77], [3.981, 7.418, 19.536], [3.942, 5.899, 23.245], [0.538, 7.234, 19.009], [9.189, 8.669, 21.483], [3.941, 3.092, 23.298], [7.415, -0.606, 19.701], [5.691, 8.667, 21.482], [5.918, 0.705, 19.2], [8.813, -0.449, 17.431], [7.358, 4.778, 19.658], [0.439, 0.652, 23.25], [2.014, -0.609, 17.598], [9.29, 6.096, 19.052], [2.19, 1.946, 22.875], [9.178, 4.462, 17.776], [7.438, 8.343, 23.3], [0.437, 8.344, 23.3], [7.553, 7.222, 19.086], [2.204, 4.882, 17.525], [2.332, 6.28, 19.15], [2.189, 7.197, 22.876], [3.941, 8.341, 23.299], [0.44, 3.095, 23.302], [2.485, 2.431, 18.394], [7.44, 0.652, 23.249], [7.699, 1.885, 18.999], [3.939, 0.65, 23.244], [2.19, 3.419, 21.486], [9.189, 0.698, 21.292], [5.69, 7.195, 22.872], [9.189, 7.196, 22.872], [9.295, 7.324, 17.225], [5.245, 1.0, 12.4], [5.554, 7.604, 17.566], [2.021, 4.75, 15.004], [5.418, 1.348, 15.994], [7.35, 5.219, 12.002], [2.618, 7.464, 17.429], [0.222, 9.476, 15.455], [9.517, 1.123, 15.692], [5.741, 8.986, 14.069], [4.027, 9.548, 15.72], [3.827, 8.311, 12.83], [2.202, 8.917, 14.512], [5.92, 4.538, 14.72], [9.348, 7.355, 14.687], [7.52, 6.953, 10.652]]}, "run_times": ["melt and quench of 2 cells with the learned potential PET-MAD, 64 runs (160 atoms): 2,532 to 5,174 s each on 4 vCPUs (AMD EPYC, Intel Xeon).", "r²SCAN relaxation, 127 runs (160 atoms): 103 to 1,049 s each on 16 vCPUs (AMD EPYC, Intel Xeon).", "HSE06 single point, 4 runs (160 atoms): 415 to 643 s each on 16 vCPUs (AMD EPYC)."]}